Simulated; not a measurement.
{"formula": "Ba7CaIr2O12", "space_group": "R32", "property": "surface energy and band edges", "of": {"face": "(1 0 -1 1)", "terminations": ["Ba, with O at 0.32 Å beneath it as cut", "O, with 2 Ba at 0.14 Å beneath it as cut"]}, "method": {"name": "r²SCAN on a slab, with HSE06 for the band edges that are marked so", "program": "dft", "known_error": "Magnets with a gap are untested, and on ten faces of other crystals ionisation energies were on average 0.8 eV too low in r²SCAN and 0.4 eV off in HSE06, and up to 1.7 and 1.1 too low."}, "notes": ["The slab was started in the crystal's magnetic order, and no other was tried at the face.", "The moments are sizes, for each element's outermost atoms, however deep those lie. Each is within a sphere whose radius is about 0.4 of its atom's shortest bond, so a change in that bond at the face changes the value by that alone.", "The cut breaks 23.4 Ba–O (2.58 to 2.92 Å) and 1.9 Ir–O (2.13 Å) bonds per nm², for the two new faces together.", "The slab's two sides differ, so its energy and stress are their means, and any pair of numbers is in the order of the terminations.", "The slab's atoms weren't shaken in DFT, so any distortion that orders the orbitals at the face may have been missed. In our tests with a U on six faces whose ions have a choice of orbitals, shaking lowered two surface energies, by 12 and 23%.", "The slab is bare and stoichiometric. A learned potential (PET-OMat) chose its cut and starting positions, from which r²SCAN relaxed it, with its middle held. A reconstruction may have been missed.", "The remaining notes are on the crystal's structure and ground state.", "The ground state's two gaps alone don't show whether spin–orbit coupling has inverted the bands.", "The magnetic orders were compared without spin–orbit coupling, which is strong on Ir, and can change which is lowest.", "r²SCAN can choose the wrong magnetic order, or give one to a crystal that really has none."], "caution": "Some of these results are doubtful; see the notes after them.", "structure": {"cell": {"a": 10.262, "c": 12.195}, "sites": [["Ba", "3a", 0, 0, 0], ["Ba", "9d", 0.3645, 0, 0], ["Ba", "9e", 0.6385, 0, 0.5], ["Ca", "3b", 0, 0, 0.5], ["Ir", "6c", 0, 0, 0.2583], ["O", "18f", 0.0202, 0.1739, 0.1599], ["O", "18f", 0.0192, 0.8495, 0.6406]], "relaxed_in": "r²SCAN", "starting_structure": "a guess, made by putting other elements into another crystal's structure, and relaxing or resizing it with learned potentials", "slab": {"atoms": 66, "thickness_A": 21.7, "surface_cell": {"a": 7.16, "b": 7.16, "gamma": 91.0}}}, "values": {"mean_surface_energy_J_per_m2": 0.85, "ionisation_energy_eV": [2.87, 1.71], "electron_affinity_eV": [2.73, 1.57], "ionisation_energy_hse06_eV": [3.61, 2.36], "electron_affinity_hse06_eV": [2.28, 1.02], "mean_tensile_surface_stress_averaged_over_directions_N_per_m": 0.7, "outer_atoms_move_out_from_slab_middle_A": [{"Ba": -0.27}, {"O": -0.17}], "moment_within_spheres_of_topmost_atoms_μB": [{"Ir": 0.4}, {"Ir": 0.46}], "their_moment_within_spheres_in_the_crystal_μB": [{"Ir": 0.47}, {"Ir": 0.47}]}, "ground_state": {"method": "r²SCAN", "program": "dft", "energy_above_hull_meV_per_atom": 8, "magnetic_order": "ferromagnetic", "kind_of_order_is_decided_in_this_method": false}, "notes_on_the_results": {"notes": ["The ionisation energy lies outside the usual range, so it may be wrong.", "The values leave out spin–orbit coupling, which takes the crystal's gap from 0.14 to 0.09 eV, and can move both band edges. If it inverts the bands, the real face may have states that cross the gap.", "The remaining notes are on the crystal's structure and ground state.", "The magnetic order is undecided, since the lowest states are too close to rank with confidence.", "The gap depends on the order: in r²SCAN and on the same k-points, another state, with opposed spins and no net moment, has a gap that is 0.19 eV wider.", "A distortion to a lower symmetry strains the crystal by up to 0.6% and shifts atoms by up to 0.04 Å, which is averaged out in the structure that is given.", "Without a U, the gap in r²SCAN of a compound with moments on an open d shell can be several times too narrow."]}, "run_times": {"this_property": ["The learned potential PET-OMat, first guess at the structure, which DFT may not use (22 atoms): 11 s on 4 vCPUs (AMD EPYC).", "The learned potential PET-OMat, screening and relaxations of candidate slabs, 4 runs: from 74 s (at most 96 atoms, 1 face) to 6.5 min (at most 96 atoms, 10 faces) on 16 vCPUs, summing to 13 min.", "r²SCAN single point, 22 runs (spin-polarised): from 13 s (22 atoms, 80 k-points) to 33 min (88 atoms, 48 k-points, cell with vacuum) on 16 vCPUs, summing to 3.0 h.", "r²SCAN relaxation in a fixed cell, 10 runs (spin-polarised, cell with vacuum): from 68 s (44 atoms, 12 k-points, 6 steps) to 21 min (88 atoms, 24 k-points, 7 steps) on 16 vCPUs, summing to 89 min.", "r²SCAN single point with band energies, 4 runs (spin-polarised): from 35 s (22 atoms, 48 k-points, bands at 1 k-point) to 16 min (88 atoms, 48 k-points, bands at 17 k-points, cell with vacuum) on 16 vCPUs, summing to 28 min.", "r²SCAN single point with band energies (22 atoms, 16 k-points, bands at 1 k-point, spin-polarised): 37 s on 4 vCPUs (Intel Xeon).", "HSE06 single point with band energies (22 atoms, 16 k-points, bands at 3 k-points, spin-polarised): 2.4 min on 16 vCPUs (AMD EPYC).", "HSE06 single point, 4 runs (spin-polarised, cell with vacuum): from 8.5 min (44 atoms, 9 k-points) to 23 min (66 atoms, 6 k-points) on 16 vCPUs (Intel Xeon), summing to 60 min.", "Together these used 99 vCPU-hours.", "These runs were for 4 cuts of its faces together."]}}